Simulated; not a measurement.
{"formula": "Rb2S2", "space_group": "P-62m", "property": "phonon spectrum", "method": {"name": "harmonic phonons by finite displacements in r²SCAN+rVV10", "program": "The DFT code for the forces and phonopy 4.13 for the interpolation, with our own scripts for the force constants and sums", "known_error": "In our tests of r²SCAN on insulators without moments, the highest optical frequency at Γ, without any longitudinal shift, was typically 1.3% from the measured one (91 crystals) and the entropy at 298 K 1.2% (62), with nine in ten within about 6 and 4%, but one soft polar mode was 30% too low."}, "notes": ["The force constants are from frozen waves at 4 distinct wavevectors, on a superlattice that is at least 11 Å across.", "The LO–TO splitting is from Born charges and ε∞ found by perturbation theory with r²SCAN.", "The sums over the modes are given whether or not the crystal survives to each temperature, and leave out anharmonicity and thermal expansion.", "An instability between the calculated wavevectors could be missed, as could a weak one to a uniform strain.", "The Debye temperature is that of a Debye spectrum with the same mean frequency, and can lie far from the usual one, which rests on the sound waves.", "The dispersion's lines are in the reciprocal axes of the conventional cell, and run from Γ up to the wave that doubles the primitive cell. A point with * is interpolated, which is least sure for the lowest branches, and can make a real mode imaginary. At ζ = 0 the longitudinal modes have their shift for that direction.", "The remaining notes are on the crystal's structure and ground state.", "The gap in r²SCAN+rVV10 is typically 20 to 30% too narrow, by our tests."], "structure": {"cell": {"a": 8.855, "c": 5.981}, "sites": [["Rb", "3f", 0.3054, 0, 0], ["Rb", "3g", 0.6408, 0, 0.5], ["S", "2e", 0, 0, 0.3228], ["S", "4h", "1/3", "2/3", 0.1786]], "relaxed_in": "r²SCAN+rVV10", "starting_structure": "a calculated one from the Materials Project"}, "values": {"has_imaginary_modes": false, "highest_frequency_cm-1": 486, "optical_frequencies_at_gamma_cm-1": [52, 52, 61, 61, 74, 74, 74, 76, 77, 77, 80, 82, 82, 90, 98, 104, 104, 115, 122, 122, 144, 144, 145, 145, 151, 151, 151, 151, 156, 156, 460, 461, 484], "frequencies_at_zone_boundary_cm-1": {"L": [35, 41, 50, 51, 55, 57, 59, 62, 63, 63, 63, 63, 80, 81, 83, 90, 93, 97, 114, 118, 130, 140, 140, 140, 141, 151, 151, 152, 154, 158, 160, 162, 165, 462, 462, 486], "M": [37, 38, 38, 42, 43, 47, 64, 65, 65, 66, 69, 73, 79, 79, 84, 84, 86, 94, 99, 107, 113, 122, 124, 143, 146, 146, 150, 150, 153, 153, 158, 173, 177, 460, 460, 484], "A": [51, 51, 55, 55, 62, 62, 63, 63, 65, 67, 67, 67, 69, 70, 70, 80, 86, 97, 110, 131, 137, 138, 138, 139, 139, 149, 149, 153, 153, 159, 159, 164, 164, 462, 463, 486]}, "dispersion_cm-1": {"(ζ, 0, 0)": {"ζ = 0": [0, 0, 0, 52, 52, 61, 61, 74, 74, 74, 76, 77, 77, 80, 82, 83, 90, 98, 104, 104, 115, 122, 122, 144, 145, 145, 146, 151, 151, 151, 155, 156, 192, 460, 461, 484], "ζ = 1/4*": [17, 21, 35, 50, 52, 57, 60, 61, 63, 73, 75, 76, 78, 80, 82, 84, 92, 98, 98, 105, 114, 122, 123, 144, 145, 145, 149, 151, 152, 153, 157, 160, 187, 460, 461, 484], "ζ = 1/2": [37, 38, 38, 42, 43, 47, 64, 65, 65, 66, 69, 73, 79, 79, 84, 84, 86, 94, 99, 107, 113, 122, 124, 143, 146, 146, 150, 150, 153, 153, 158, 173, 177, 460, 460, 484]}, "(ζ, ζ, 0)": {"ζ = 0": [0, 0, 0, 52, 52, 61, 61, 74, 74, 74, 76, 77, 77, 80, 82, 83, 90, 98, 104, 104, 115, 122, 122, 144, 145, 145, 146, 151, 151, 151, 155, 156, 192, 460, 461, 484], "ζ = 1/3*": [32, 34, 34, 41, 45, 45, 65, 65, 67, 73, 74, 74, 78, 78, 81, 84, 92, 92, 97, 97, 113, 122, 122, 143, 148, 148, 149, 149, 152, 153, 169, 169, 173, 460, 460, 484], "ζ = 1/2": [37, 38, 38, 42, 43, 47, 64, 65, 65, 66, 69, 73, 79, 79, 84, 84, 86, 94, 99, 107, 113, 122, 124, 143, 146, 146, 150, 150, 153, 153, 158, 173, 177, 460, 460, 484]}, "(0, 0, ζ)": {"ζ = 0": [0, 0, 0, 52, 52, 61, 61, 74, 74, 74, 76, 77, 77, 80, 82, 82, 90, 103, 104, 104, 122, 122, 144, 144, 145, 145, 150, 151, 151, 151, 151, 156, 156, 460, 461, 484], "ζ = 1/4*": [29, 29, 38, 56, 56, 62, 62, 68, 71, 71, 71, 71, 74, 74, 77, 84, 91, 98, 104, 116, 129, 129, 142, 142, 146, 148, 148, 151, 151, 156, 156, 160, 160, 461, 462, 485], "ζ = 1/2": [51, 51, 55, 55, 62, 62, 63, 63, 65, 67, 67, 67, 69, 70, 70, 80, 86, 97, 110, 131, 137, 138, 138, 139, 139, 149, 149, 153, 153, 159, 159, 164, 164, 462, 463, 486]}}, "density_of_states": {"bin_width_cm-1": 25, "percent_of_modes": [1, 10, 23, 16, 8, 14, 18, 1, 0, 0, 0, 0, 0, 0, 0, 0, 0, 0, 6, 3]}, "mean_frequency_cm-1": 131, "mean_frequency_by_element_cm-1": {"Rb": 77, "S": 185}, "debye_temperature_of_the_mean_frequency_K": 252, "widest_gap_cm-1": 268, "branch_groups": [{"branches": 33, "range_cm-1": [0, 192], "kinetic_energy_percent": {"Rb": 55, "S": 45}}, {"branches": 2, "range_cm-1": [460, 463], "kinetic_energy_percent": {"S": 100}}, {"branches": 1, "range_cm-1": [484, 486], "kinetic_energy_percent": {"S": 100}}], "zero_point_energy_meV_per_atom": 24.4, "vibrational_free_energy_meV_per_atom": {"50 K": 23, "100 K": 16, "200 K": -12, "298 K": -51, "600 K": -215, "1000 K": -492}, "vibrational_entropy_J_per_K_mol_atoms": {"50 K": 8.0, "100 K": 19.1, "200 K": 33.6, "298 K": 42.9, "600 K": 59.9, "1000 K": 72.5}, "isochoric_heat_capacity_J_per_K_mol_atoms": {"50 K": 12.4, "100 K": 19.0, "200 K": 22.6, "298 K": 23.7, "600 K": 24.6, "1000 K": 24.8}, "isochoric_specific_heat_at_298_K_J_per_g_K": 0.404, "mean_on_site_force_constant_N_per_m": {"Rb": 35, "S": 98}, "rms_displacement_along_one_axis_at_298_K_Å": {"Rb": 0.16, "S": 0.157}, "rms_displacement_along_one_axis_at_0_K_Å": {"Rb": 0.055, "S": 0.065}, "rms_displacement_by_axis_at_298_K_Å": {"Rb": {"c": 0.171, "perpendicular to c": 0.154}, "S": {"c": 0.149, "perpendicular to c": 0.161}}}, "ground_state": {"method": "r²SCAN+rVV10", "program": "dft", "energy_above_hull_meV_per_atom": 0, "magnetic_order": "none"}, "notes_on_the_results": {"notes": ["The optical frequencies at Γ are without the shift of the longitudinal modes, which takes none above the highest.", "The zone's boundary is listed only where a wave doubles the cell. The softest mode there has 76% of its kinetic energy on Rb and 24% on S."]}, "run_times": {"this_property": ["r²SCAN+rVV10 single point (12 atoms, 72 k-points): 28 s on 4 vCPUs (AMD EPYC).", "r²SCAN+rVV10 single point, 33 runs: from 10 s (12 atoms, 72 k-points) to 24 s (24 atoms, 36 k-points) on 16 vCPUs (AMD EPYC), summing to 10 min.", "r²SCAN DFPT permittivity and Born charges with their ground state (12 atoms, 45 k-points, further k-points of its own for the field's response): 17 s on 16 vCPUs (AMD EPYC).", "phonopy, phonon spectrum and thermal properties from given force constants (12 atoms): 2 s on 4 vCPUs (AMD EPYC).", "phonopy, phonon density of states from given force constants (12 atoms): 2 s on 4 vCPUs (AMD EPYC).", "phonopy, phonon dispersion from given force constants (12 atoms): 2 s on 4 vCPUs (AMD EPYC).", "Together these used 2.9 vCPU-hours."]}}